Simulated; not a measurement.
{"formula": "Mn12Ge5", "space_group": "R32", "property": "relaxed structure and formation energy", "method": {"name": "r²SCAN", "program": "dft", "known_error": "On magnetic metals in our tests, it missed measured formation enthalpies by 0.08 eV per atom and volumes by 2% on average. Its competing phases and elements may have used one too. Put on one zero, their energies agreed within 0.13 meV per atom in nine of ten, but about one magnetic run in fifty ended in another state."}, "notes": ["A learned potential took the relaxation's first steps, and DFT finished it. No distortion of lower symmetry was looked for, except any that an order of spins or orbitals brings, so the crystal may be unstable against one.", "The hull is built from a list of measured and predicted phases of these elements, in the same method. Most of those were relaxed by a learned potential and then loosely by DFT, which in a few left the potential's cell as it was.", "In our tests the cohesive energies of 22 transition metals missed by 0.4 eV per atom on average, and a compound carries its elements' errors in proportion.", "The states at the Fermi level are averaged over about 0.1 eV.", "A label such as Mn1 counts that element's sites, in the structure's order.", "The formation energy is relative to antiferromagnetic δ-Mn (lower in r²SCAN than its usual form) and diamond Ge.", "Our list of phases has no other structure of this formula, so none was compared.", "A non-collinear magnetic order, of which none was calculated, may be lower.", "r²SCAN can give a metal moments that are too large, or that the real one lacks, and can choose the wrong order.", "r²SCAN's large moments on Mn made several metals' volumes over 5% too large in our tests."], "caution": "Some of these results are doubtful; see the notes after them.", "values": {"formation_energy_eV_per_atom": -0.144, "energy_above_hull_meV_per_atom": 27, "cohesive_energy_eV_per_atom": 3.56, "band_gap_eV": 0.0, "states_at_fermi_level_per_eV_per_atom": 0.62, "unenhanced_sommerfeld_coefficient_mJ_per_K2_per_mol_of_atoms": 1.46, "density_g_per_cm3": 6.78, "volume_Å3_per_atom": 14.73, "magnetic_order": "ferrimagnetic", "kind_of_order_is_decided_in_this_method": false, "net_moment_μB_per_formula_unit": 14.02, "dimensions_of_bonding": 3, "is_polar": false, "nearest_neighbours_Å": {"Mn–Ge": 2.46, "Mn–Mn": 2.66}, "neighbours": {"Mn1": "5 Ge (3 at 2.52 and 2 at 2.56 Å) and 6 Mn at 2.82 Å", "Mn2": "3 Ge at 2.46 Å and 9 Mn (3 at 2.66, 3 at 2.82 and 3 at 2.98 Å) [distorted icosahedron]", "Mn3": "10 Mn at 2.66 to 3.03 Å and 4 Ge (2 at 2.77 and 2 at 2.88 Å)", "Mn4": "4 Ge at 2.51 to 2.72 Å and 8 Mn at 2.68 to 3.03 Å", "Ge1": "10 Mn at 2.56 to 2.77 Å", "Ge2": "9 Mn at 2.46 to 2.88 Å"}, "shortest_distances_of_other_pairs_Å": {"Ge–Ge": 3.59}, "lowest_mixture_of_other_formulas": [{"formula": "Mn5Ge2", "space_group": "Ibam", "share_of_atoms": 0.906, "formation_energy_eV_per_atom": -0.169, "structure_is_from": "the Materials Project"}, {"formula": "Mn5Ge3", "space_group": "P6_3/mcm", "share_of_atoms": 0.094, "formation_energy_eV_per_atom": -0.193, "structure_is_from": "the Materials Project"}], "energy_above_that_mixture_meV_per_atom": 27}, "structure": {"cell": {"a": 7.159, "c": 16.929}, "sites": [["Mn", "3a", 0, 0, 0], ["Mn", "6c", 0, 0, 0.3819], ["Mn", "9e", 0.2445, 0, 0.5], ["Mn", "18f", 0.0309, 0.737, 0.7487], ["Ge", "6c", 0, 0, 0.1512], ["Ge", "9d", 0.3524, 0, 0]], "relaxed_in": "r²SCAN", "before_relaxation": {"source": "a calculated one from the Open Quantum Materials Database", "space_group": "R32", "cell": {"a": 6.878, "c": 15.781}, "sites": [["Mn", "3a", 0, 0, 0], ["Mn", "6c", 0, 0, 0.3902], ["Mn", "9e", 0.2462, 0, 0.5], ["Mn", "18f", 0.0231, 0.7156, 0.7484], ["Ge", "6c", 0, 0, 0.1557], ["Ge", "9d", 0.3481, 0, 0]]}}, "notes_on_the_results": {"notes": ["The magnetic order is undecided, since the lowest states are too close to rank with confidence.", "In its magnetic order, a distortion shifts atoms by up to 0.05 Å, which is averaged out in the structure that is given."]}, "run_times": {"relaxation_and_ground_state": ["The learned potential PET-OMat, first guess at the structure, which DFT may not use (17 atoms): 9 s on 4 vCPUs (Intel Xeon).", "r²SCAN single point, 83 runs (spin-polarised): from 18 s (17 atoms, 50 k-points) to 6.2 min (17 atoms, 5×5×5 k-mesh, light settings) on 4 vCPUs, summing to 2.0 h.", "r²SCAN single point, 13 runs (spin-polarised): from 8 s (17 atoms, 5×5×5 k-mesh, light settings) to 15 min (34 atoms, 256 k-points) on 16 vCPUs, summing to 20 min.", "r²SCAN single point (34 atoms, 108 k-points, spin-polarised, light settings): 4 s on one H100 GPU.", "r²SCAN relaxation (17 atoms, 6×6×6 k-mesh, spin-polarised, 10 steps): 7 s on one H100 GPU.", "r²SCAN relaxation, 5 runs (17 atoms, 196 k-points, spin-polarised): from 66 s (3 steps) to 5.5 min (6 steps) on 4 vCPUs, summing to 15 min.", "r²SCAN relaxation (34 atoms, 96 k-points, spin-polarised, 7 steps): 3.9 min on 16 vCPUs (Intel Xeon).", "r²SCAN single point with band energies (17 atoms, 8×8×8 k-mesh, bands at 172 k-points, spin-polarised): 6 s on one H100 GPU.", "Together these used 15 vCPU-hours and 17 s of an H100."]}}